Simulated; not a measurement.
{"formula": "Hf4CuGe", "space_group": "I422", "property": "magnetic moments under pressure", "method": {"name": "r²SCAN, from cells of slightly less and more volume with the shape and atoms relaxed, at 0 K", "program": "dft", "known_error": "In our tests of r²SCAN on three strongly magnetic metals, the net moment's fall with pressure was within 12% of the measured one in two of them, but three times too small in YFe₂, and in 29 crystals whose d ln m/d ln V was 1 or more, another meta-GGA found no magnetic order in half, and typically differed by a factor of two in the rest."}, "notes": ["The values leave out spin–orbit coupling."], "caution": "The crystal's structure or ground state is in some doubt; see the notes after the results.", "values": {"log_moment_slope_with_log_volume": 10.1, "hydrostatic_bulk_modulus_GPa": 132}, "structure": {"cell": {"a": 6.545, "c": 5.294}, "sites": [["Hf", "8j", 0.1567, 0.6567, 0.25], ["Cu", "2a", 0, 0, 0], ["Ge", "2b", 0, 0, 0.5]], "relaxed_in": "r²SCAN", "starting_structure": "a calculated one from the Alexandria database"}, "ground_state": {"method": "r²SCAN", "program": "dft", "energy_above_hull_meV_per_atom": 46, "magnetic_order": "ferromagnetic", "kind_of_order_is_decided_in_this_method": false}, "notes_on_the_results": {"notes": ["With 2% less and more volume (steps of 0.02 in ln V), and the shape and atoms relaxed, in the same magnetic order, the pressure changes by +2.73 and −2.54 GPa, which is a bulk modulus of 132 GPa. Each 1% of volume changes a by 0.30% and c by 0.40%.", "The integral of the spin density's size, which is 0.11 μB per atom, changes by −22.77% when squeezed and by +17.62% when stretched, so d ln m/d ln V is 10.10. The net moment changes by −0.137 and +0.104 μB per formula unit.", "The remaining notes are on the crystal's structure and ground state.", "The magnetic order is undecided, since the lowest states are too close to rank with confidence. DFT often gives a metal weak moments that the real one lacks, so this one's may not be real."]}, "run_times": {"this_property": ["r²SCAN relaxation in a fixed cell, 7 runs (6 atoms, 768 k-points, spin-polarised): from 24 s to 68 s (both of those: 3 steps) on 16 vCPUs, summing to 4.0 min."]}}